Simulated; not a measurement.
{"formula": "BaAuGe3", "space_group": "I4mm", "property": "electron–phonon coupling and superconductivity", "method": {"name": "Harmonic phonons and their coupling to the electrons by linear response in r²SCAN, without spin–orbit coupling, and then the isotropic Eliashberg equations, with an assumed μ* of 0.13, the conventional value (arXiv:cond-mat/9604124), which we take at the phonons' root mean square energy", "program": "dft", "known_error": "In our tests on 39 superconductors it gave 0.3 to 5.5 times the measured transition temperature, and typically 1.3 times, on 20 its λ was typically 1.5 times the value inferred from experiment, and a few metals that hardly superconduct, or don't, got transitions of up to 12 K."}, "notes": ["The mesh of phonons stands for a supercell 13 Å wide. The electrons' smearing of 0.4 eV, with which the phonons were calculated, can hide a weak charge-density wave. For the sums over the Fermi surface, the phonons and their coupling were interpolated onto a much denser mesh.", "Spin–orbit coupling is left out, which may matter with Au.", "A transition temperature of zero means that none was found down to 0.1 K.", "Our own script gets the gap at 0 K, which is Δ and not 2Δ, from the isotropic transition by Mitrović's fit, the coherence length from that gap, and the penetration depth from λ and the plasma energy, as means over directions for a crystal without defects."], "caution": "Some of these results are doubtful; see the notes after them.", "values": {"electron_phonon_coupling_lambda": 0.4, "lambda_by_the_element_that_moves": {"Ba": 0.07, "Au": 0.08, "Ge": 0.26}, "three_lowest_branches_share_of_lambda_percent": 22, "most_strongly_coupled_share_of_the_zone_that_gives_half_of_lambda_percent": 40, "superconducting_temperature_K": 0.25, "superconducting_temperature_at_other_mu_star_K": {"0.10": 0.59, "0.16": 0}, "superconducting_temperature_anisotropic_K": 0.28, "superconducting_temperature_by_mcmillans_formula_K": 0.3, "superconducting_temperature_by_allen_and_dynes_formula_K": 0.3, "superconducting_gap_meV": 0.038, "london_penetration_depth_nm": 48, "coherence_length_nm": 3700, "sommerfeld_coefficient_with_phonon_enhancement_mJ_per_K2_per_mol_of_formula_units": 4.0, "states_of_both_spins_at_fermi_level_per_eV_per_atom": 0.24, "plasma_energy_eV": 4.9, "root_mean_square_fermi_speed_1e6_m_per_s": 0.94, "coupling_weighted_logarithmic_mean_phonon_energy_meV": 13, "coupling_weighted_root_mean_square_phonon_energy_meV": 15, "lambda_times_mean_square_phonon_energy_meV2": 96, "phonon_energy_below_which_half_of_lambda_lies_meV": 14, "highest_phonon_energy_meV": 26}, "structure": {"cell": {"a": 4.694, "c": 10.323}, "sites": [["Ba", "2a", 0, 0, 0], ["Au", "2a", 0, 0, 0.3597], ["Ge", "2a", 0, 0, 0.6153], ["Ge", "4b", 0, 0.5, 0.2454]], "relaxed_in": "r²SCAN", "starting_structure": "a calculated one from the Open Quantum Materials Database"}, "ground_state": {"method": "r²SCAN", "program": "dft", "energy_above_hull_meV_per_atom": 11, "magnetic_order": "none"}, "notes_on_the_results": {"notes": ["The anisotropic transition temperature is from equations that let the gap vary over the Fermi surface, and follow the density of states away from the Fermi level. At a quarter of that temperature, the middle 90% of the states at the Fermi level have gaps of 0.030 to 0.051 meV, a spread of 51% of their mean. With a transition under 1 K, that spread is unsure, and isn't among the values.", "With an eighth of the points on the mesh for the Fermi surface, λ comes out within 1%, and the transition within 0.1 K. The full mesh's density of states is within 3% of the converged one. The phonons' own mesh wasn't refined. At q = (0.5, 0, 0.5) in the reciprocal axes of the cell that is given, where a distortion would double the primitive cell, the phonons are merely interpolated, so an instability there could be missed."]}, "run_times": {"this_property": ["r²SCAN single point, 2 runs (5 atoms): 7 s (75 k-points) and 23 s (864 k-points) on 4 vCPUs (Intel Xeon).", "r²SCAN relaxation (5 atoms, 400 k-points, 2 steps): 17 s on 4 vCPUs (Intel Xeon).", "r²SCAN DFPT electron–phonon coupling with its ground state, Boltzmann resistivity and Eliashberg equations (5 atoms, 432 k-points, 16-point q-mesh, 3,456-point fine k- and q-mesh): 33 min on 60 vCPUs (Intel Xeon).", "Together these used 33 vCPU-hours."]}}